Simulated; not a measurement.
{"material": "amorphous Hf₂Si₂O₅N₂", "nominal_atomic_percent": {"Hf": 18.18, "N": 18.18, "O": 45.45, "Si": 18.18}, "how_its_cells_were_made": "The learned potential PET-MAD-S 1.6 cooled 6 melts of about 99 atoms (starting temperature 4000 to 4500 K) at 88 to 98 K/ps, with its pressure corrected to DFT's, to 45% of their starting temperature, and then to 300 K in a few ps. VASP, in r²SCAN+rVV10 without spin, then relaxed each glass's atoms and volume at 0 K. Springs kept the hot anions from pairing. So fast a quench leaves more disorder than a real glass has, and the composition may really crystallise or unmix.", "cell": "Number 4 of 6. One cell's values scatter about the glass's.", "atoms_in_the_cell": {"Hf": 18, "N": 18, "O": 45, "Si": 18}, "structure": {"method": "A learned potential's quench, last relaxed in r²SCAN+rVV10 by our DFT code.", "cubic_cell_side_angstrom": 10.992, "positions_angstrom": {"Hf": [[2.0, 6.75, 9.68], [7.83, 9.94, 10.66], [6.38, 2.52, 4.69], [4.34, 9.58, 0.88], [4.38, 5.95, 1.28], [1.08, 5.17, 3.0], [10.59, 1.04, 8.71], [2.99, 2.93, 5.0], [9.27, 1.68, 0.4], [2.55, 2.12, 8.27], [4.25, 5.02, 7.18], [9.7, 9.91, 5.61], [6.03, 1.33, 1.03], [9.13, 4.21, 5.07], [1.98, 0.46, 10.89], [3.1, 3.0, 1.33], [10.47, 4.35, 8.6], [6.35, 3.99, 10.19]], "N": [[4.05, 9.36, 6.49], [9.69, 1.61, 2.6], [5.24, 5.6, 3.1], [2.48, 1.03, 6.19], [5.95, 10.61, 10.61], [5.04, 0.74, 5.13], [3.87, 6.34, 10.2], [9.57, 6.2, 9.4], [8.46, 7.96, 0.42], [7.33, 4.91, 4.28], [7.02, 5.34, 1.09], [0.57, 10.32, 4.64], [4.41, 0.88, 7.93], [6.7, 6.33, 9.75], [5.01, 4.06, 5.47], [5.68, 7.88, 0.45], [10.52, 0.47, 6.71], [7.95, 0.17, 1.3]], "O": [[3.59, 7.58, 4.56], [7.85, 9.48, 6.55], [3.41, 6.82, 7.38], [5.0, 8.39, 8.73], [2.64, 5.01, 1.63], [10.25, 4.64, 3.54], [9.9, 4.71, 6.76], [3.8, 1.0, 1.09], [2.6, 9.57, 3.16], [5.56, 6.77, 5.75], [0.78, 2.03, 4.53], [1.25, 0.61, 2.33], [2.86, 3.67, 7.01], [8.97, 10.05, 3.74], [10.0, 8.2, 6.62], [8.16, 2.52, 5.42], [0.0, 0.69, 10.94], [8.79, 0.4, 9.7], [1.12, 7.0, 0.52], [1.23, 5.15, 8.97], [2.02, 4.55, 4.54], [5.34, 10.55, 2.38], [4.79, 3.89, 0.68], [9.92, 2.81, 9.83], [7.9, 4.28, 8.74], [2.14, 9.45, 0.51], [5.39, 1.95, 10.11], [5.12, 4.21, 8.63], [2.26, 8.52, 8.74], [8.66, 8.68, 8.94], [5.81, 9.13, 4.45], [1.39, 7.11, 3.31], [7.1, 0.68, 3.73], [1.01, 3.11, 2.08], [6.48, 3.02, 2.69], [3.64, 7.76, 1.94], [0.16, 9.2, 2.08], [3.66, 2.65, 3.2], [7.82, 6.77, 7.34], [10.77, 8.75, 10.39], [2.46, 2.41, 10.35], [0.6, 2.66, 7.96], [7.46, 2.63, 0.27], [1.5, 0.43, 8.9], [3.67, 10.55, 10.05]], "Si": [[1.07, 10.14, 3.09], [5.73, 5.46, 4.7], [5.75, 10.69, 3.97], [4.93, 0.49, 9.48], [8.53, 8.25, 7.32], [6.67, 4.71, 2.63], [8.56, 0.33, 2.89], [8.01, 5.9, 8.71], [9.5, 7.73, 10.09], [4.03, 0.17, 6.43], [7.16, 6.9, 0.42], [5.24, 7.26, 9.86], [3.59, 8.38, 7.84], [0.76, 8.57, 0.71], [0.33, 1.88, 2.92], [4.81, 8.25, 5.37], [0.87, 0.67, 5.64], [2.74, 7.95, 3.28]]}}, "density": {"method": "The volume that VASP's r²SCAN+rVV10 gave after the learned potential's quench.", "known_error": "It was 4% from the measured density (root mean square) in 45 oxide glasses and dense films.", "g_per_cm3": 5.86}, "thermal_conductivity": {"method": "Calculated by the harmonic theory of Allen and Feldman, in r²SCAN+rVV10 without spin, by our plane-wave PAW DFT code. That relaxed the cell's atoms again at its volume, to 0.003 eV/Å, and found its force constants by perturbation theory, at 500 eV and Γ. They were interpolated to 4×4×4 wavevectors, with the long-ranged forces of the Born charges. A mode's diffusivity sums its couplings to the others by the heat flux, and we gave that sum's delta function a Gaussian's standard deviation of 1.4 meV, which is four spacings of the lower half of the modes. The modes have Bose–Einstein statistics, and the structure is frozen at every temperature. Anharmonicity, the long free paths of sound waves, any electrons' heat and a film's interfaces are left out.", "known_error": "It usually reads low, and it failed its check on films. For about 55 bulk oxide glasses at room temperature, it gave a median 0.8 of the measured value, and 0.65 to 1.1 for eight in ten. About a quarter of those were measured as diffusivities, which we multiplied by our own heat capacities. For 19 oxide and nitride films the median was 0.8 too, but that range was 0.5 to 1.6, and it predicted the changes between one laboratory's films no better than assuming none. In–Zn and In–Ga–Zn oxides read 0.45 to 0.75, and no oxide of Hf or Zr could be checked. Other temperatures are nearly unchecked, and the cold values can be much lower still, as Si₃N₄'s was at 100 K.", "at_300_k_w_per_m_k": 0.626, "along_x_y_and_z_at_300_k_w_per_m_k": [0.624, 0.569, 0.684], "by_temperature_w_per_m_k": {"100 K": 0.292, "150 K": 0.408, "200 K": 0.5, "250 K": 0.571, "300 K": 0.626, "400 K": 0.701, "500 K": 0.747, "600 K": 0.776}}, "dielectric_response": {"method": "Perturbation theory in r²SCAN+rVV10 by our DFT code, on a shifted 2×2×2 mesh, with the ions' part from the harmonic modes at Γ. One soft mode can dominate that part in a cell.", "known_error": "These weren't themselves checked against measurements. In 356 oxide cells both constants were a median 2% above those of a method in VASP, whose static constant erred by about 25% against measured oxides. That one was 1.6 to 1.8 times too high for five of nine films with much La or Zr, and only 0.4 to 0.6 of the four highest measured constants, those of Nb₂O₅, SrTa₂O₆, LaLuO₃ and a bismuth borate.", "electronic_dielectric_constant": 3.7, "static_dielectric_constant": 11.1, "mean_born_charges_e": {"Hf": 4.63, "N": -2.49, "O": -2.15, "Si": 3.23}}, "run_times": ["r²SCAN+rVV10 relaxation, perturbation theory with a field and Allen–Feldman sums in our DFT code (99 atoms): 575 s on 16 vCPUs (AMD EPYC)."]}